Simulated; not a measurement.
{"formula": "SrCaCuAu", "space_group": "Amm2", "property": "Mössbauer parameters", "of": {"nucleus": "197Au"}, "method": {"name": "r²SCAN", "program": "dft", "known_error": "Those of linear gold(I) were 11 to 38% too small, and those of square-planar gold(III) up to 1.9 mm/s off, most of all where the measured one is near zero."}, "notes": ["Spin–orbit coupling is left out, which can move the gradients at and beside Au. In our tests it moved some heavy elements' by next to nothing, and Bi's in Bi₂Se₃ by over half.", "The line was fitted to shifts from −1.47 to +2.45 mm/s, so one outside that range may be further off."], "values": {"sites": {"Au": {"isomer_shift_mm_per_s": null, "quadrupole_splitting_mm_per_s": 2.22, "Vzz_1e21_V_per_m2": 20.9, "asymmetry": 0.06, "Vzz_axis": "along b"}}}, "structure": {"cell": {"a": 4.474, "b": 4.292, "c": 11.114}, "sites": [["Sr", "2a", 0, 0, 0], ["Ca", "2b", 0.5, 0, 0.2832], ["Cu", "2a", 0, 0, 0.7103], ["Au", "2b", 0.5, 0, 0.5835]], "relaxed_in": "r²SCAN", "starting_structure": "a calculated one from the Alexandria database"}, "ground_state": {"method": "r²SCAN", "program": "dft", "energy_above_hull_meV_per_atom": 40, "magnetic_order": "none"}, "notes_on_the_results": {"notes": ["The parameters are for atoms at rest. Velocities are for the γ ray of 77.3 keV. The splitting has the sign of eQVzz, for the ground level's tabulated quadrupole moment Q of +547 mb (Stone, IAEA, INDC(NDS)-0833, 2021).", "At Au the isomer shift comes out as +6.69 mm/s.", "By Löwdin's projections in the DFT code, Au's d orbitals hold 9.70 electrons, and dxy + dx²−y² − (dxz + dyz)/2 − dz² is 0.00, with z along the axis of Vzz. These counts move charge from anions to cations, so they compare only between sites with like neighbours, and to about 0.03 electron. A positive imbalance makes Vzz more positive, but uneven p orbitals, which aren't counted, often outweigh it.", "The isomer shift is against a source in Pt, from the density at the nucleus by a straight line that is fitted to the measured shifts of 12 sites. It misses those by nearly a fifth of their range, so the shift isn't given as a value."]}, "run_times": {"this_property": ["r²SCAN single point with electric field gradients (4 atoms, 9,438 k-points): 3.1 min on 4 vCPUs (Intel Xeon).", "r²SCAN single point with electric field gradients on a coarser k-mesh as a check (4 atoms, 3,900 k-points): 87 s on 4 vCPUs (Intel Xeon).", "r²SCAN single point (4 atoms, 1,944 k-points): 54 s on 4 vCPUs (AMD EPYC).", "Together these used 22 vCPU-minutes."]}}